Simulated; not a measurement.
{"formula": "CaZn2TeO6", "space_group": "R3", "property": "phonon spectrum", "method": {"name": "harmonic phonons by finite displacements in r²SCAN", "program": "The DFT code for the forces and phonopy 4.13 for the interpolation, with our own scripts for the force constants and sums", "known_error": "In our tests of r²SCAN on insulators without moments, the highest optical frequency at Γ, without any longitudinal shift, was typically 1.3% from the measured one (91 crystals) and the entropy at 298 K 1.2% (62), with nine in ten within about 6 and 4%, but one soft polar mode was 30% too low."}, "notes": ["The force constants are from frozen waves at 4 distinct wavevectors, on a superlattice that is at least 10 Å across.", "The LO–TO splitting is from Born charges and ε∞ found by perturbation theory with r²SCAN.", "The optical frequencies at Γ are without the shift of the longitudinal modes.", "The sums over the modes are given whether or not the crystal survives to each temperature, and leave out anharmonicity and thermal expansion.", "An instability between the calculated wavevectors could be missed, as could a weak one to a uniform strain.", "The Debye temperature is that of a Debye spectrum with the same mean frequency, and can lie far from the usual one, which rests on the sound waves.", "The dispersion's lines are in the reciprocal axes of the conventional cell, and run from Γ up to the wave that doubles the primitive cell. A point with * is interpolated, which is least sure for the lowest branches, and can make a real mode imaginary. At ζ = 0 the longitudinal modes have their shift for that direction.", "Wavevectors q are in the reciprocal axes of the conventional cell.", "The values leave out spin–orbit coupling.", "The remaining notes are on the crystal's structure and ground state.", "The gap in r²SCAN is typically 20 to 30% too narrow, by our tests."], "values": {"has_imaginary_modes": false, "highest_frequency_cm-1": 733, "optical_frequencies_at_gamma_cm-1": [92, 110, 124, 124, 194, 194, 225, 238, 238, 251, 251, 312, 312, 353, 362, 395, 417, 417, 508, 508, 521, 601, 601, 648, 648, 652, 718], "highest_longitudinal_frequency_at_gamma_cm-1": 733, "frequencies_at_zone_boundary_cm-1": {"q = (0, 1/2, 1)": [62, 84, 98, 116, 133, 141, 150, 164, 171, 194, 222, 232, 264, 288, 313, 318, 334, 360, 392, 446, 453, 511, 526, 567, 618, 632, 635, 656, 679, 721], "q = (0, 0, 3/2)": [67, 67, 97, 111, 111, 121, 166, 193, 193, 237, 237, 248, 268, 268, 303, 303, 319, 399, 419, 419, 423, 515, 515, 576, 595, 595, 648, 648, 708, 731], "q = (1/2, 0, 1/2)": [75, 82, 86, 96, 99, 133, 146, 186, 200, 209, 219, 246, 261, 284, 299, 329, 342, 362, 365, 438, 453, 506, 520, 571, 596, 632, 644, 660, 692, 725]}, "dispersion_cm-1": {"(ζ, 0, 0)": {"ζ = 0": [0, 0, 0, 92, 110, 124, 131, 194, 204, 225, 238, 244, 251, 266, 312, 317, 353, 362, 395, 417, 459, 508, 521, 577, 601, 605, 648, 652, 718, 724], "ζ = 3/4*": [61, 76, 98, 105, 117, 134, 153, 179, 193, 209, 227, 239, 273, 282, 303, 321, 331, 375, 393, 432, 442, 513, 522, 567, 601, 612, 643, 660, 699, 724], "ζ = 3/2": [62, 84, 98, 116, 133, 141, 150, 164, 171, 194, 222, 232, 264, 288, 313, 318, 334, 360, 392, 446, 453, 511, 526, 567, 618, 632, 635, 656, 679, 721]}, "(ζ, ζ, 0)": {"ζ = 0": [0, 0, 0, 92, 110, 124, 131, 194, 204, 225, 238, 244, 251, 266, 312, 317, 353, 362, 395, 417, 459, 508, 521, 577, 601, 605, 648, 652, 718, 724], "ζ = 1/3*": [64, 75, 96, 110, 129, 135, 140, 164, 181, 205, 217, 239, 272, 286, 310, 328, 337, 357, 377, 444, 452, 508, 524, 566, 608, 636, 644, 662, 676, 723], "ζ = 1/2": [62, 84, 98, 116, 133, 141, 150, 164, 171, 194, 222, 232, 264, 288, 313, 318, 334, 360, 392, 446, 453, 511, 526, 567, 618, 632, 635, 656, 679, 721]}, "(0, 0, ζ)": {"ζ = 0": [0, 0, 0, 93, 124, 124, 165, 194, 194, 238, 238, 251, 251, 276, 312, 312, 362, 392, 395, 417, 417, 508, 508, 579, 601, 601, 648, 648, 707, 733], "ζ = 3/4*": [47, 53, 88, 106, 107, 125, 154, 182, 203, 231, 235, 256, 260, 271, 302, 314, 340, 397, 412, 416, 419, 510, 514, 577, 595, 601, 645, 650, 708, 732], "ζ = 3/2": [67, 67, 97, 111, 111, 121, 166, 193, 193, 237, 237, 248, 268, 268, 303, 303, 319, 399, 419, 419, 423, 515, 515, 576, 595, 595, 648, 648, 708, 731]}}, "density_of_states": {"bin_width_cm-1": 40, "percent_of_modes": [0, 6, 9, 8, 8, 8, 6, 7, 6, 6, 3, 4, 4, 3, 4, 7, 6, 3, 3]}, "mean_frequency_cm-1": 349, "mean_frequency_by_element_cm-1": {"Ca": 241, "Zn": 163, "Te": 256, "O": 444}, "debye_temperature_of_the_mean_frequency_K": 669, "widest_gap_cm-1": 47, "branch_groups": [{"branches": 21, "range_cm-1": [0, 459], "kinetic_energy_percent": {"O": 46, "Zn": 28, "Ca": 14, "Te": 12}}, {"branches": 2, "range_cm-1": [506, 526], "kinetic_energy_percent": {"O": 89}}, {"branches": 1, "range_cm-1": [561, 579], "kinetic_energy_percent": {"O": 92}}, {"branches": 6, "range_cm-1": [594, 733], "kinetic_energy_percent": {"O": 95}}], "zero_point_energy_meV_per_atom": 64.9, "vibrational_free_energy_meV_per_atom": {"50 K": 65, "100 K": 63, "200 K": 53, "298 K": 35, "600 K": -55, "1000 K": -230}, "vibrational_entropy_J_per_K_mol_atoms": {"50 K": 1.6, "100 K": 5.6, "200 K": 13.8, "298 K": 20.7, "600 K": 35.7, "1000 K": 47.9}, "isochoric_heat_capacity_J_per_K_mol_atoms": {"50 K": 3.4, "100 K": 8.4, "200 K": 15.4, "298 K": 19.2, "600 K": 23.2, "1000 K": 24.3}, "isochoric_specific_heat_at_298_K_J_per_g_K": 0.487, "mean_on_site_force_constant_N_per_m": {"Ca": 158, "Zn": 142, "Te": 725, "O": 219}, "rms_displacement_along_one_axis_at_298_K_Å": {"Ca": 0.082, "Zn": 0.098, "Te": 0.062, "O": 0.093}, "rms_displacement_along_one_axis_at_0_K_Å": {"Ca": 0.046, "Zn": 0.046, "Te": 0.029, "O": 0.058}, "rms_displacement_by_axis_at_298_K_Å": {"Ca": {"c": 0.086, "perpendicular to c": 0.079}, "Zn": {"c": 0.116, "perpendicular to c": 0.088}, "Te": {"c": 0.063, "perpendicular to c": 0.061}, "O": {"c": 0.102, "perpendicular to c": 0.088}}}, "structure": {"cell": {"a": 5.33, "c": 14.398}, "sites": [["Ca", "3a", 0, 0, 0], ["Zn", "3a", 0, 0, 0.217], ["Zn", "3a", 0, 0, 0.7251], ["Te", "3a", 0, 0, 0.5113], ["O", "9b", 0.0284, 0.3514, 0.1081], ["O", "9b", 0.0636, 0.6894, 0.2626]], "relaxed_in": "r²SCAN", "starting_structure": "a calculated one from the Alexandria database"}, "ground_state": {"method": "r²SCAN", "program": "dft", "energy_above_hull_meV_per_atom": 67, "magnetic_order": "none"}, "notes_on_the_results": {"notes": ["The zone's boundary is listed only where a wave doubles the cell. The softest mode there has 49% of its kinetic energy on Zn, 27% on Te and 21% on O. O moves furthest."]}, "run_times": {"this_property": ["r²SCAN single point, 93 runs: from 9 s (10 atoms, 128 k-points) to 76 s (20 atoms, 64 k-points) on 4 vCPUs (Intel Xeon), summing to 58 min.", "r²SCAN DFPT permittivity and Born charges with their ground state (10 atoms, 5×5×5 k-mesh, further k-points of its own for the field's response): 11 s on 16 vCPUs (Intel Xeon).", "phonopy, phonon spectrum and thermal properties from given force constants (10 atoms): 5 s on 4 vCPUs (AMD EPYC).", "phonopy, phonon density of states from given force constants (10 atoms): 3 s on 4 vCPUs (AMD EPYC).", "phonopy, phonon dispersion from given force constants (10 atoms): 1 s on 4 vCPUs (AMD EPYC).", "Together these used 3.9 vCPU-hours."]}}